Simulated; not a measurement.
{"subject": "Diffusion of one B adatom on bare monoclinic HfO₂(-111)", "series": ["Adatoms on bare monoclinic HfO₂(-111), in which the adatom changes", "B adatoms on bare faces of compounds and semiconductors, in which the substrate changes"], "substrate": "The cell has Hf₃₆O₇₂ and one adatom, in 11.87 × 12.09 Å at 114°, and is 24.3 Å high. The slab was cut from the bulk crystal, with 3 trilayers, of which the lowest is held. Its back is bare. Its lattice constants are r²SCAN+rVV10's. The clean slab was relaxed in each semilocal method, also from one random shake, which found nothing lower by over 0.02 eV.", "method": {"r²SCAN+rVV10": "Plane-wave PAW in the DFT code, with a cutoff of 570 eV (the middle of a smooth one), 2 × 2 k-points centred on Γ, Gaussian smearing of 0.01 eV extrapolated to zero, and a dipole correction. Spin is collinear, with a free moment. Each site and saddle is converged to 0.03 eV/Å on DFT's own forces, and each saddle's DFT curvature along its path is negative or nearly zero, unless a doubt says otherwise. Forces had an SCF tolerance of 1e-6 eV an atom, which is looser than the default. Each energy had the default, and the program's search for lower electronic states.", "rev-vdW-DF2": "Converged in the same way in the same cell, with a cutoff of 510 eV. Its points began at r²SCAN+rVV10's, and it had no search of its own for other sites or paths.", "PBEsol": "Converged in the same way in the same cell, with a cutoff of 510 eV. Its points began at r²SCAN+rVV10's, and it had no search of its own for other sites or paths.", "HSE06+D3(BJ)": "Single points on r²SCAN+rVV10's structures, at 510 eV, with the search for lower electronic states. D3 has its published weights, under which its coefficients can jump along a path, so the barriers are HSE06's without it. Only each route's highest saddle was repeated.", "search": "The learned potential PET-MAD-S v1.6.0, corrected to this case's 253 r²SCAN+rVV10 points, proposed the structures. From 31 unlike places it found 18 sites and traced 37 paths between sites. Exchange with the surface's atoms isn't covered. Every energy here is DFT's, but which sites a saddle joins, and the stability of each point in other directions, rest on that corrected potential. Routes that stop at a minimum beneath the surface weren't sought.", "left_out": "The energies have no zero-point or thermal part, and no spin–orbit coupling. The cell is neutral, and the surface has no defects but those named."}, "known_errors": ["Against 87 measured barriers on flat faces, mostly of metals, r²SCAN+rVV10's median error is 26% (0.08 eV), more often too high than too low, which misses our mark of 20%. Between cases that share an adatom or a substrate and differ by over 0.1 eV, it has the right order in 169 of 186 pairs, with a mean error of 47% of the mean difference. The measurements have errors too, and those of different laboratories sometimes differ severalfold. Only 9 of them aren't on metals (Ge(001), Si(001), TiO2(110), graphene), and there the median error is 31% (0.09 eV), or 26% in PBEsol.", "Against 26 measured adsorption energies of metal atoms, nearly all on metals, r²SCAN+rVV10's median error is 26% (0.53 eV; always guessing the measured median gives 15%), and it binds too strongly in 21. That misses our mark of 10%.", "A harder search from other starts, begun on another potential, was made for 19 random cases of this sort (4 slower ones, on the less symmetric faces above all, had not ended, and may do worse). It changed 1 of 18 barriers by over 0.03 eV (+0.12 eV), and 3 more had a value in only one of the searches. Rearranged structures are only met by chance, and it met one over 0.1 eV below the usual search's lowest in 4 of those cases. In one its lowest site was 0.1 eV (3%) lower.", "Thicker or wider slabs of this sort weren't tried with an adatom."], "meanings": "An adsorption energy is from the clean slab and the free atom, and is negative where the atom binds. A barrier for hopping is the highest saddle on the lowest route that was found from the adatom's lowest site to a copy of it, less that site's energy. A structure counts as rearranged, and not as a site, if an atom of the slab has left its place, or if the adatom lies over 2 Å below where it would touch the slab from above (by covalent radii).", "doubts": ["Some of these results are doubtful; see the notes after them."], "energies_eV": {"barrier for hopping, in the easiest direction": {"r²SCAN+rVV10": 1.631, "rev-vdW-DF2": 1.72, "PBEsol": 1.824, "HSE06": 1.786}, "barrier for hopping, in any other direction": {"r²SCAN+rVV10": 2.167, "rev-vdW-DF2": 2.054, "PBEsol": 2.276, "HSE06": 2.384}, "adsorption energy": {"r²SCAN+rVV10": -4.048, "rev-vdW-DF2": -3.983, "PBEsol": -4.574, "HSE06+D3(BJ)": -4.138}, "adsorption energy in the rearranged structure": {"r²SCAN+rVV10": -4.119}}, "agreement_between_methods": ["The barrier for hopping spans 0.193 eV among these 4 methods, or 11% of their mean size.", "The adsorption energy spans 0.591 eV among these 4 methods, or 14% of their mean size.", "They agree on the sign of each energy that more than one of them gives."], "routes_in_r²SCAN+rVV10": {"barrier for hopping, in the easiest direction": "On the corrected potential the route has 7 moves, of 1.9, 1.6, 0.7, 1.0, 1.0, 2.0 and 2.3 Å, and advances by (-0.7, -7.4) Å.", "barrier for hopping, in any other direction": "On the corrected potential the route has 10 moves, of 1.9, 1.6, 0.7, 0.9, 0.5, 0.5, 1.6, 2.9, 0.3 and 1.9 Å, and advances by (-6.3, -3.7) Å."}, "sites_and_saddles_in_r²SCAN+rVV10": {"lowest site": {"nearest_neighbours_A": "1 O at 1.46, 1 O at 1.49, 1 Hf at 2.36, 1 Hf at 2.46", "height_over_the_clean_slab's_outermost_atom_A": -0.04, "most_displaced_atom_of_the_slab": "O, by 1.13 Å, with its neighbours 1 B at 1.46, 1 Hf at 2.14, 1 Hf at 2.21 Å", "adatom's_Bader_charge_e": 0.75, "adatom's_Hirshfeld_moment_muB": 0.24, "cell's_moment_muB": 1.0, "highest_filled_and_lowest_empty_level_at_the_sampled_k_points_from_the_vacuum_eV": {"r²SCAN+rVV10": [-3.42, -2.69], "HSE06+D3(BJ)": [-3.53, -2.27]}, "atoms_around_the_adatom_A": "B 0.00 0.00 0.00; O -1.08 0.98 0.16; O 1.29 0.74 0.05; Hf -0.11 -2.10 -1.08; Hf 0.35 2.23 -0.97; O 1.91 -1.42 -1.29; Hf -2.60 0.58 -1.28; O -2.16 -1.45 -1.75; O 1.46 1.38 -2.47; O -1.38 2.14 -2.15; Hf 3.03 0.24 -1.50; O -0.12 -2.28 -3.12; O -1.36 -3.61 -0.36; O 1.16 -3.76 -0.83; O -0.70 4.02 -0.45; O 1.78 3.70 -0.76"}, "saddle of the hop in the easiest direction": {"energy_over_the_lowest_site_eV": 1.631, "nearest_neighbours_A": "1 O at 1.48, 1 O at 1.81, 1 Hf at 2.24, 1 Hf at 2.45", "height_over_the_clean_slab's_outermost_atom_A": 0.05, "most_displaced_atom_of_the_slab": "Hf, by 0.23 Å", "adatom's_Bader_charge_e": 0.42, "adatom's_Hirshfeld_moment_muB": 0.45, "cell's_moment_muB": 1.0, "highest_filled_and_lowest_empty_level_at_the_sampled_k_points_from_the_vacuum_eV": {"r²SCAN+rVV10": [-5.05, -3.29], "HSE06+D3(BJ)": [-5.37, -3.01]}, "adatom's_rough_share_of_the_motion_along_the_path": 0.6, "atoms_around_the_adatom_A": "B 0.00 0.00 0.00; O -0.04 0.90 -1.17; O -0.72 -1.33 -0.99; Hf 1.39 -0.99 -1.44; Hf -2.12 0.36 -1.19; Hf 1.29 2.57 -1.46; O 2.40 0.66 -2.15; O 0.18 3.35 -0.05; O -3.19 -1.24 -0.51; O -2.60 2.39 -0.60; O 3.25 -1.40 -0.68; O -1.95 -0.03 -3.18; O 0.80 -1.00 -3.56; Hf -1.98 -3.08 -0.96; O 1.65 -2.96 -1.98; O -0.46 -3.94 -0.06; O 3.13 2.48 -0.49"}, "saddle of the hop in another direction": {"energy_over_the_lowest_site_eV": 2.167, "nearest_neighbours_A": "1 O at 1.46, 1 O at 1.74, 1 Hf at 2.27", "height_over_the_clean_slab's_outermost_atom_A": 0.52, "most_displaced_atom_of_the_slab": "O, by 0.62 Å", "adatom's_Bader_charge_e": 0.59, "adatom's_Hirshfeld_moment_muB": 0.58, "cell's_moment_muB": 1.0, "highest_filled_and_lowest_empty_level_at_the_sampled_k_points_from_the_vacuum_eV": {"r²SCAN+rVV10": [-3.98, -2.66], "HSE06+D3(BJ)": [-4.15, -2.3]}, "adatom's_rough_share_of_the_motion_along_the_path": 0.54, "atoms_around_the_adatom_A": "B 0.00 0.00 0.00; O 1.19 0.57 -0.64; O -1.32 1.03 -0.48; Hf -0.47 0.31 -2.20; O -1.81 -1.23 -2.26; O 0.77 -1.43 -2.72; Hf 2.54 -1.69 -1.36; O 0.54 2.28 -2.52; Hf -0.53 -2.95 -1.89; Hf 2.53 1.87 -1.67; Hf -3.02 2.02 -1.39; O 1.40 -3.51 -1.12; O 3.69 0.10 -1.41; O -2.13 1.41 -3.02"}, "other site 1": {"energy_over_the_lowest_site_eV": 0.136, "nearest_neighbours_A": "1 O at 1.31, 1 Hf at 2.37, 1 Hf at 2.71", "height_over_the_clean_slab's_outermost_atom_A": 0.13, "most_displaced_atom_of_the_slab": "O, by 1.31 Å, with its neighbours 1 B at 1.31, 1 Hf at 2.28, 1 Hf at 2.43 Å", "adatom's_Bader_charge_e": 0.45, "adatom's_Hirshfeld_moment_muB": 0.34, "cell's_moment_muB": 1.0, "highest_filled_and_lowest_empty_level_at_the_sampled_k_points_from_the_vacuum_eV": {"r²SCAN+rVV10": [-3.98, -2.94]}, "atoms_around_the_adatom_A": "B 0.00 0.00 0.00; O -0.66 1.12 0.19; Hf 0.51 -1.94 -1.25; Hf -2.10 0.75 -1.54; Hf 1.06 2.30 -1.05; O 2.46 1.26 -0.13; O -1.54 -1.26 -1.96; O 2.51 -1.25 -1.28; O -0.77 2.22 -2.27; O -0.75 -3.44 -0.58; O 2.01 1.48 -2.64; O 0.48 -2.14 -3.27; Hf 3.60 0.47 -1.56; O -3.97 0.20 -1.04; O 1.75 -3.60 -1.03; O -0.08 4.12 -0.60"}, "other site 2": {"energy_over_the_lowest_site_eV": 0.465, "nearest_neighbours_A": "1 O at 1.33, 1 Hf at 2.39", "height_over_the_clean_slab's_outermost_atom_A": 1.16, "most_displaced_atom_of_the_slab": "O, by 0.25 Å", "adatom's_Bader_charge_e": 0.53, "adatom's_Hirshfeld_moment_muB": 0.48, "cell's_moment_muB": 1.0, "highest_filled_and_lowest_empty_level_at_the_sampled_k_points_from_the_vacuum_eV": {"r²SCAN+rVV10": [-3.75, -2.96]}, "atoms_around_the_adatom_A": "B 0.00 0.00 0.00; O 0.79 -0.31 -1.02; Hf -1.02 0.68 -2.05; O -2.13 -1.31 -1.78; O 0.35 2.25 -2.12; Hf 1.72 -1.16 -2.69; O 0.49 -2.75 -2.24; O 0.03 -0.25 -3.60; O -2.10 2.53 -1.65; O 3.54 -1.21 -1.64; O 2.68 0.79 -3.11"}, "other site 3": {"energy_over_the_lowest_site_eV": 0.518, "nearest_neighbours_A": "1 O at 1.45, 1 O at 1.57, 1 Hf at 2.37, 1 Hf at 2.47, 1 O at 2.75, 1 Hf at 2.84", "height_over_the_clean_slab's_outermost_atom_A": -0.15, "most_displaced_atom_of_the_slab": "O, by 0.59 Å", "adatom's_Bader_charge_e": 0.68, "adatom's_Hirshfeld_moment_muB": 0.26, "cell's_moment_muB": 1.0, "highest_filled_and_lowest_empty_level_at_the_sampled_k_points_from_the_vacuum_eV": {"r²SCAN+rVV10": [-4.31, -3.18]}, "atoms_around_the_adatom_A": "B 0.00 0.00 0.00; O 0.20 1.43 0.09; O 0.08 -0.33 -1.53; Hf -1.88 -1.11 -0.93; Hf 1.59 1.17 -1.48; O -2.48 1.12 -0.38; Hf 1.31 -2.21 -1.21; O -0.61 -2.80 -0.91; Hf -1.27 2.84 -0.82; O -0.18 2.28 -2.37; O 2.58 -0.69 -2.01; O 3.30 1.13 -0.34; O -1.83 -1.44 -3.00; O -3.05 -2.67 -0.24; O 0.96 -2.35 -3.34"}, "rearranged structure": {"energy_over_the_lowest_site_eV": -0.071, "nearest_neighbours_A": "1 O at 1.40, 1 O at 1.47, 1 Hf at 2.40, 1 Hf at 2.46", "height_over_the_clean_slab's_outermost_atom_A": -0.08, "most_displaced_atom_of_the_slab": "O, by 1.58 Å, with its neighbours 1 B at 1.40, 1 Hf at 2.11, 1 O at 2.35, 1 Hf at 2.40 Å", "adatom's_Bader_charge_e": 0.88, "adatom's_Hirshfeld_moment_muB": 0.17, "cell's_moment_muB": 1.0, "highest_filled_and_lowest_empty_level_at_the_sampled_k_points_from_the_vacuum_eV": {"r²SCAN+rVV10": [-4.02, -3.07]}, "atoms_around_the_adatom_A": "B 0.00 0.00 0.00; O 1.26 -0.60 0.13; O 0.15 1.46 0.01; Hf -1.90 -1.04 -1.03; Hf 1.61 1.14 -1.48; O -2.51 1.15 -0.44; Hf 1.38 -2.18 -1.28; O -0.58 -2.68 -0.97; Hf -1.26 2.85 -0.89; O -0.20 2.20 -2.42; O 2.59 -0.66 -2.11; O 3.35 1.16 -0.41; O -1.75 -1.33 -3.06; O -3.03 -2.61 -0.32"}}, "clean_surface": {"band_edges_on_a_Γ_centred_2x2_mesh_from_the_vacuum_eV": {"r²SCAN+rVV10": [-6.84, -2.36], "HSE06+D3(BJ)": [-7.53, -1.91]}, "the_same_at_the_k_points_of_the_adatom's_runs,_which_can_miss_the_edges": {"r²SCAN+rVV10": [-6.84, -2.36], "HSE06+D3(BJ)": [-7.53, -1.91]}}, "free_atom": {"moment_muB": {"r²SCAN+rVV10": 1.0, "rev-vdW-DF2": 1.0, "PBEsol": 1.0, "HSE06+D3(BJ)": 1.0}}, "notes_on_the_results": {"doubts": ["The search in r²SCAN+rVV10 ended with a site or path that DFT hadn't converged and that might change a barrier.", "r²SCAN+rVV10 converged on a lower minimum than the one given, which the search's last paths don't include, so it may have missed a lower site.", "The search met a structure in which the atom has gone beneath the surface, or displaced or reacted with its atoms, and which is 0.07 eV lower in r²SCAN+rVV10. So any barriers are those of a metastable adatom, and the barrier to that structure, which wasn't calculated, may be lower.", "In r²SCAN+rVV10 a path between sites that is lower than the hop leads down into a rearranged structure, on the corrected potential. It wasn't counted as a hop, so the atom may well sink or react before it hops, and no rates are given."]}, "run_times": ["r²SCAN+rVV10 relaxation of a clean slab (108 atoms): 314 s on 16 vCPUs (AMD EPYC).", "search for sites and paths on the learned potential PET-MAD-S v1.6.0 (109 atoms): 4,397 s on 16 vCPUs (AMD EPYC).", "r²SCAN+rVV10 single points that steer the search in the DFT code, 24 runs (109 atoms): 169 to 768 s each on 16 vCPUs (AMD EPYC, AMD EPYC 9755, Intel Xeon, Intel Xeon 6975P-C).", "search for sites and paths on the learned potential PET-MAD-S v1.6.0, corrected to the DFT points so far, 12 runs (109 atoms): 5,050 to 16,100 s each on 16 vCPUs (AMD EPYC, Intel Xeon).", "r²SCAN+rVV10 single points that steer the search in the DFT code, 19 runs (109 atoms): 14 to 23 s each on one H100.", "r²SCAN+rVV10 points that settle a minimum, and its search for lower states, in the DFT code, 10 runs (109 atoms): 47 to 169 s each on one H100.", "r²SCAN+rVV10 points that settle a saddle, and its search for lower states, in the DFT code, 14 runs (109 atoms): 62 to 332 s each on one H100.", "r²SCAN+rVV10 single point of a clean slab, with the search for lower states, in the DFT code (108 atoms): 227 s on 16 vCPUs (AMD EPYC).", "r²SCAN+rVV10 states of a free atom in the DFT code (1 atoms): 679 s on 8 vCPUs (AMD EPYC).", "r²SCAN+rVV10 single point of a clean slab, for its band edges, in the DFT code (108 atoms): 9 s on one H200.", "r²SCAN+rVV10 single points for the adatom's vibrations in the DFT code, 3 runs (109 atoms): 38 to 45 s each on one H100.", "rev-vdW-DF2 relaxation of a clean slab, 2 runs (108 atoms): 100 to 185 s each on 16 vCPUs (AMD EPYC, Intel Xeon 6975P-C).", "rev-vdW-DF2 single point of a clean slab, with the search for lower states, in the DFT code (108 atoms): 292 s on 16 vCPUs (Intel Xeon).", "rev-vdW-DF2 states of a free atom in the DFT code (1 atoms): 154 s on 8 vCPUs (AMD EPYC 9755).", "rev-vdW-DF2 points that settle a saddle, and its search for lower states, in the DFT code, 3 runs (109 atoms): 46 to 85 s each on one H100.", "rev-vdW-DF2 points that settle a minimum, and its search for lower states, in the DFT code, 2 runs (109 atoms): 39 to 51 s each on one H100.", "PBEsol relaxation of a clean slab, 2 runs (108 atoms): 100 to 491 s each on 16 vCPUs (Intel Xeon, Intel Xeon 6975P-C).", "PBEsol single point of a clean slab, with the search for lower states, in the DFT code (108 atoms): 836 s on 16 vCPUs (Intel Xeon).", "PBEsol states of a free atom in the DFT code (1 atoms): 92 s on 8 vCPUs (AMD EPYC).", "PBEsol points that settle a saddle, and its search for lower states, in the DFT code, 3 runs (109 atoms): 54 to 72 s each on one H100.", "PBEsol points that settle a minimum, and its search for lower states, in the DFT code, 2 runs (109 atoms): 47 to 63 s each on one H100.", "HSE06+D3(BJ) single point of a clean slab, with the search for lower states, in the DFT code (108 atoms): 1,748 s on 32 vCPUs (AMD EPYC).", "HSE06+D3(BJ) states of a free atom in the DFT code (1 atoms): 229 s on 8 vCPUs (Intel Xeon).", "HSE06+D3(BJ) single point of a clean slab, for its band edges, in the DFT code (108 atoms): 179 s on 32 vCPUs (AMD EPYC).", "HSE06+D3(BJ) single points, with the search for lower states, in the DFT code (109 atoms): 221 s on one H100."]}